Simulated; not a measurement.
{"formula": "ZrO2", "space_group": "Fm-3m", "property": "the optical frequencies, with the atoms that move in each", "method": {"name": "lattice dynamics at Γ, starting from the crystal as relaxed in revTPSS", "program": "VASP 6.6.1", "run_in": "revTPSS", "as_run": ["VASP calculated the vibrations at Γ from displacements in revTPSS, for the relaxed crystal."], "in_general": "The harmonic frequencies at the zone centre of the primitive cell are calculated in the ground state's own method and magnetic order, for a metal or an insulator. They leave out the longitudinal shift, anharmonicity and the rest of the zone, so they can't show that a crystal is stable. Against 15 or more crystals' measurements, r²SCAN's and HSE06's highest frequency was typically 2 or 3% off, more if soft. Our DFT code gives the force constants, or VASP the forces on displaced atoms, from which our own scripts take them. The scripts impose the crystal's symmetry and the acoustic sum rule, and find the modes.", "caveats": ["Pure ZrO₂ is cubic only when very hot. Cubic crystals measured at room temperature usually hold Y or Ca, with O vacancies. This is the pure oxide."]}, "notes": ["VASP calculated the vibrations at Γ from displacements in revTPSS, for the relaxed crystal."], "values": {"lowest_optical_vibration_at_Γ_in_cm⁻¹": 252, "highest_vibration_at_Γ_without_the_longitudinal_shift_in_cm⁻¹": 562}, "structure": {"cell": {"a": 5.097}, "sites": [["Zr", "4a", 0, 0, 0], ["O", "8c", 0.25, 0.25, 0.25]], "relaxed_in": "revTPSS", "starting_structure": "a measured one from the Crystallography Open Database"}, "notes_on_the_results": {"notes": ["Optical vibrations at Γ in cm⁻¹, each with the element that has the largest share of its kinetic energy: 252 (×3, 74% O), 562 (×3, 100% O). In a polar crystal these are the transverse frequencies.", "Each element's frequency in cm⁻¹, if one of its atoms moved in every primitive cell, all in step, with the other atoms held, as a root mean square over sites and directions: Zr 128 and O 426. That leaves out the forces between an atom and its own copies, the nearest 3.6 Å away, so an atom that moved alone could be far faster. The root mean square of all the frequencies at Γ, with the three acoustic ones as zero, is 355 cm⁻¹."]}, "run_times": {"this_calculation": ["VASP, revTPSS forces in one displaced cell for Γ phonons, 4 runs (3 atoms, 7×7×7 k-mesh): 27 to 58 s each on 16 vCPUs, summing to 2.7 min."]}}